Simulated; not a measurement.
{"formula": "K3Nb2Se11", "space_group": "P2_1/c", "property": "electric field gradients and quadrupole couplings", "method": {"name": "r²SCAN+rVV10", "program": "dft", "known_error": "In our tests on 74 crystals, 83 quadrupole couplings of various elements lay typically 10% from the measured ones, and within 25% four times in five, though small ones can be far off."}, "notes": ["The gradients are for atoms at rest. Vzz is the tensor's principal value of largest size. A coupling is the size of eQVzz/h, for the isotope's tabulated quadrupole moment Q (Stone, IAEA, INDC(NDS)-0833, 2021). A site's number counts its element's sites in the structure's order.", "The remaining notes are on the crystal's structure and ground state.", "The gap in r²SCAN+rVV10 is typically 20 to 30% too narrow, by our tests."], "structure": {"cell": {"a": 7.885, "b": 8.969, "c": 25.764, "beta": 98.37}, "sites": [["K", "4e", 0.2022, 0.2429, 0.4835], ["K", "4e", 0.2416, 0.1988, 0.6841], ["K", "4e", 0.2533, 0.7431, 0.6734], ["Nb", "4e", 0.21, 0.6723, 0.9218], ["Nb", "4e", 0.3322, 0.538, 0.3315], ["Se", "4e", 0.0309, 0.0102, 0.5845], ["Se", "4e", 0.0285, 0.5202, 0.275], ["Se", "4e", 0.0543, 0.5745, 0.3982], ["Se", "4e", 0.1566, 0.2061, 0.8094], ["Se", "4e", 0.1683, 0.6193, 0.4873], ["Se", "4e", 0.2339, 0.6741, 0.8202], ["Se", "4e", 0.3915, 0.5835, 0.0099], ["Se", "4e", 0.4272, 0.5202, 0.8757], ["Se", "4e", 0.4745, 0.1569, 0.0902], ["Se", "4e", 0.4916, 0.106, 0.9099], ["Se", "4e", 0.507, 0.5362, 0.264]], "relaxed_in": "r²SCAN+rVV10", "starting_structure": "a calculated one from the Materials Project"}, "values": {"sites": {"K1": {"Vzz_1e21_V_per_m2": 1.24, "asymmetry": 0.35, "isotope": "39K", "quadrupole_coupling_size_MHz": 1.81, "highest_NQR_line_MHz": 0.921}, "K2": {"Vzz_1e21_V_per_m2": -1.36, "asymmetry": 0.34, "isotope": "39K", "quadrupole_coupling_size_MHz": 1.98, "highest_NQR_line_MHz": 1.01}, "K3": {"Vzz_1e21_V_per_m2": -1.07, "asymmetry": 0.6, "isotope": "39K", "quadrupole_coupling_size_MHz": 1.56, "highest_NQR_line_MHz": 0.824}, "Nb1": {"Vzz_1e21_V_per_m2": 6.04, "asymmetry": 0.32, "Vzz_axis": "at 26° to its shortest bond (to Se)", "isotope": "93Nb", "quadrupole_coupling_size_MHz": 46.8, "highest_NQR_line_MHz": 7.73}, "Nb2": {"Vzz_1e21_V_per_m2": 6.56, "asymmetry": 0.3, "Vzz_axis": "at 19° to its shortest bond (to Se)", "isotope": "93Nb", "quadrupole_coupling_size_MHz": 50.8, "highest_NQR_line_MHz": 8.4}, "Se1": {"Vzz_1e21_V_per_m2": 4.98, "asymmetry": 0.69}, "Se2": {"Vzz_1e21_V_per_m2": 45.5, "asymmetry": 0.6}, "Se3": {"Vzz_1e21_V_per_m2": 46.0, "asymmetry": 0.47}, "Se4": {"Vzz_1e21_V_per_m2": 54.8, "asymmetry": 0.65}, "Se5": {"Vzz_1e21_V_per_m2": 47.4, "asymmetry": 0.67}, "Se6": {"Vzz_1e21_V_per_m2": 39.5, "asymmetry": 0.18}, "Se7": {"Vzz_1e21_V_per_m2": 48.1, "asymmetry": 0.54}, "Se8": {"Vzz_1e21_V_per_m2": 51.4, "asymmetry": 0.4}, "Se9": {"Vzz_1e21_V_per_m2": 46.6, "asymmetry": 0.36}, "Se10": {"Vzz_1e21_V_per_m2": 44.6, "asymmetry": 0.64}, "Se11": {"Vzz_1e21_V_per_m2": -6.37, "asymmetry": 0.2}}}, "ground_state": {"method": "r²SCAN+rVV10", "program": "dft", "energy_above_hull_meV_per_atom": 0, "magnetic_order": "none"}, "notes_on_the_results": {"notes": ["By Löwdin's projections, Nb1's d orbitals hold 4.00 electrons, and dxy + dx²−y² − (dxz + dyz)/2 − dz² is +0.14, with z along the axis of Vzz; Nb2's d orbitals hold 3.99 electrons, and dxy + dx²−y² − (dxz + dyz)/2 − dz² is +0.16, with z along the axis of Vzz. These counts move charge from anions to cations, so they compare only between sites with like neighbours, and to about 0.03 electron. A positive imbalance makes Vzz more positive, but uneven p orbitals, which aren't counted, often outweigh it."]}, "run_times": {"this_property": ["r²SCAN+rVV10 single point with electric field gradients (64 atoms, 24 k-points): 92 s on 16 vCPUs (Intel Xeon).", "r²SCAN+rVV10 single point (64 atoms, 24 k-points): 2.1 min on 16 vCPUs (AMD EPYC).", "Together these used 59 vCPU-minutes."]}}